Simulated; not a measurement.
{"formula": "Ca3Ru2Ge4", "space_group": "C2/m", "property": "electric field gradients and quadrupole couplings", "method": {"name": "r²SCAN", "program": "dft", "known_error": "In our tests on 74 crystals, 83 quadrupole couplings of various elements lay typically 10% from the measured ones, and within 25% four times in five, though small ones can be far off."}, "notes": ["The gradients are for atoms at rest. Vzz is the tensor's principal value of largest size. A coupling is the size of eQVzz/h, for the isotope's tabulated quadrupole moment Q (Stone, IAEA, INDC(NDS)-0833, 2021). A site's number counts its element's sites in the structure's order."], "caution": "Some of these results are doubtful; see the notes after them.", "values": {"sites": {"Ca1": {"Vzz_1e21_V_per_m2": 0.56, "asymmetry": 0.22, "Vzz_axis": "at 66° to its shortest bond (to Ge)", "isotope": "43Ca", "quadrupole_coupling_size_MHz": 0.556, "highest_NQR_line_MHz": 0.119}, "Ca2": {"Vzz_1e21_V_per_m2": -1.68, "asymmetry": 0.14, "Vzz_axis": "at 65° to its shortest bond (to Ge)", "isotope": "43Ca", "quadrupole_coupling_size_MHz": 1.66, "highest_NQR_line_MHz": 0.355}, "Ru": {"Vzz_1e21_V_per_m2": -3.68, "asymmetry": 0.59, "isotope": "101Ru", "quadrupole_coupling_size_MHz": 40.9, "highest_NQR_line_MHz": 11.6}, "Ge1": {"Vzz_1e21_V_per_m2": 10.7, "asymmetry": 0.96, "isotope": "73Ge", "quadrupole_coupling_size_MHz": 50.8, "highest_NQR_line_MHz": 7.8}, "Ge2": {"Vzz_1e21_V_per_m2": -11.6, "asymmetry": 0.53, "isotope": "73Ge", "quadrupole_coupling_size_MHz": 54.9, "highest_NQR_line_MHz": 8.93}}}, "structure": {"cell": {"a": 11.116, "b": 4.261, "c": 8.256, "beta": 107.56}, "sites": [["Ca", "2a", 0, 0, 0], ["Ca", "4i", 0.3853, 0, 0.3068], ["Ru", "4i", 0.3111, 0, 0.6422], ["Ge", "4i", 0.1081, 0, 0.4105], ["Ge", "4i", 0.2839, 0, 0.9216]], "relaxed_in": "r²SCAN", "starting_structure": "a calculated one, made by putting other elements into a structure from the Materials Project or the Crystallography Open Database and relaxing it with the learned potential PET-OMat"}, "ground_state": {"method": "r²SCAN", "program": "dft", "energy_above_hull_meV_per_atom": 49, "magnetic_order": "none"}, "notes_on_the_results": {"notes": ["At Ru, Ge1 and Ge2, a coarser mesh of k-points may change the gradient by up to a quarter, or by 0.04 × 10²¹ V/m² where it is small.", "Where the asymmetry is near 1, Vzz's sign and axis say little."]}, "run_times": {"this_property": ["r²SCAN single point with electric field gradients, 2 runs (9 atoms): 22 s (1,152 k-points) and 40 s (2,304 k-points) on 16 vCPUs (AMD EPYC)."]}}